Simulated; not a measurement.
{"formula": "Sc2ZrGa", "space_group": "Pmma", "property": "magnetic ground state among collinear orders", "method": {"name": "r²SCAN", "program": "dft", "known_error": "On metals with no moment on V to Ni or in an f shell in our tests, it told rightly whether a magnet has a net moment or is an antiferromagnet in 4 of 7, gave moments to 7 of 18 that have no magnetic order, and made weak magnets' moments several times too large. Its competing phases and elements may have used any of our builds. Put on one zero, their energies agreed within 0.13 meV per atom in nine of ten, but about one magnetic run in fifty ended in another state."}, "values": {"magnetic_order": "none", "kind_of_order_is_decided_in_this_method": true, "net_moment_μB_per_formula_unit": 0.0}, "structure": {"cell": {"a": 4.9, "b": 3.337, "c": 10.413}, "sites": [["Sc", "2e", 0.25, 0, 0.1223], ["Sc", "2e", 0.25, 0, 0.6721], ["Zr", "2f", 0.25, 0.5, 0.4049], ["Ga", "2f", 0.25, 0.5, 0.8918]], "relaxed_in": "r²SCAN", "starting_structure": "a calculated one from the Alexandria database"}, "ground_state": {"method": "r²SCAN", "program": "dft", "energy_above_hull_meV_per_atom": 89}, "notes_on_the_results": {"notes": ["No lower state came from starting with parallel or opposed spins."]}}